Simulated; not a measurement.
{"formula": "La2CrO2Se2", "space_group": "P-1", "property": "electronic permittivity and Born charges", "method": {"name": "HSE06 perturbation theory, with the ions held, on the structure from r²SCAN, in its magnetic order", "program": "dft", "known_error": "In our tests of HSE06 on 15 magnetic insulators, beside four in which it gave no value or didn't finish, the electronic permittivity was typically 6% from the measured one, and no crystal's mean error was much over 10%, except in two compounds of Eu, whose values were 20 and 51% too high."}, "notes": ["The indices and the reflectance, at normal incidence, hold well below the gap and above the vibrations, and the polarisability is by Clausius and Mossotti's relation. A single permittivity is a mean over directions, and the single index and the reflectance follow from the mean electronic permittivity. The principal indices are listed lowest first, and the birefringence is their spread.", "Tensors have x along a and y in the plane of a and b, and a Born tensor is that of the atom at its site's listed position, with a row for each direction of the field.", "The structure's stability wasn't tested in HSE06.", "The remaining notes are on the crystal's structure and ground state.", "r²SCAN can choose the wrong magnetic order, or give one to a crystal that really has none.", "r²SCAN puts the magnetic metals Cr, Fe and Co too low in energy beside many of their compounds, so this crystal's energy above the hull may be too high."], "caution": "Some of these results are doubtful; see the notes after them.", "values": {"electronic_permittivity": 6.26, "refractive_index": 2.5, "principal_refractive_indices": [2.369, 2.537, 2.596], "birefringence": 0.227, "reflectance_below_the_gap": 0.184, "electronic_polarisability_Å3_per_formula_unit": 21.5, "electronic_permittivity_tensor": [[6.63, 0.17, -0.05], [0.17, 5.96, -0.44], [-0.05, -0.44, 6.2]], "born_charges_e": [{"site": "La", "mean": 4.36, "tensor": [[4.69, 0.19, 0.01], [0.18, 4.2, -0.08], [-0.02, -0.11, 4.2]]}, {"site": "Cr", "mean": 2.04, "tensor": [[2.03, -0.01, 0.22], [-0.04, 2.03, -0.08], [0.2, 0.03, 2.06]]}, {"site": "O", "mean": -2.89, "tensor": [[-3.11, -0.01, -0.02], [-0.02, -2.75, -0.15], [-0.03, -0.18, -2.79]]}, {"site": "Se", "mean": -2.5, "tensor": [[-2.6, -0.18, -0.11], [-0.15, -2.46, 0.27], [-0.05, 0.27, -2.44]]}]}, "structure": {"cell": {"a": 3.992, "b": 6.1, "c": 6.68, "alpha": 68.43, "beta": 74.63, "gamma": 71.09}, "sites": [["La", "2i", 0.2061, 0.3548, 0.2552], ["Cr", "1a", 0, 0, 0], ["O", "2i", 0.1905, 0.691, 0.9206], ["Se", "2i", 0.4042, 0.7988, 0.3146]], "relaxed_in": "r²SCAN", "starting_structure": "a calculated one from the Open Quantum Materials Database"}, "ground_state": {"method": "r²SCAN", "program": "dft", "energy_above_hull_meV_per_atom": 7, "magnetic_order": "antiferromagnetic"}, "notes_on_the_results": {"notes": ["Where the gap without exact exchange is narrow or closed, as it is here, HSE06's electronic permittivity can be far off.", "The remaining notes are on the crystal's structure and ground state.", "The crystal's relaxation began in space group C2/m with 7 atoms in the primitive cell, and didn't keep that symmetry.", "The pattern of the opposed spins is in doubt, since the order that was lowest in rougher runs seems to lack a change of structure by which the ground state gained.", "Without a U, the gap in r²SCAN of a compound with moments on an open d shell can be several times too narrow."]}, "run_times": {"this_property": ["HSE06 single point (14 atoms, 36 k-points, spin-polarised): 50 s on 16 vCPUs (Intel Xeon).", "HSE06 DFPT permittivity and Born charges with their ground state (14 atoms, 36 k-points, further k-points of its own for the field's response, spin-polarised): 17 min on 32 vCPUs (Intel Xeon).", "Together these used 9.4 vCPU-hours."]}}